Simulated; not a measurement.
{"formula": "CsKCdCl4", "space_group": "P2_1/m", "property": "band gap", "method": {"name": "HSE06, without phonons or spin–orbit coupling, but for the values that name the coupling", "program": "dft"}, "structure": {"cell": {"a": 7.28, "b": 7.14, "c": 9.303, "beta": 108.28}, "sites": [["Cs", "2e", 0.2444, 0.25, 0.4421], ["K", "2e", 0.2769, 0.25, 0.9421], ["Cd", "2e", 0.7313, 0.25, 0.8221], ["Cl", "2e", 0.9118, 0.25, 0.6384], ["Cl", "2e", 0.942, 0.25, 0.085], ["Cl", "4f", 0.5054, 0.0097, 0.2295]], "relaxed_in": "r²SCAN+rVV10", "starting_structure": "a calculated one from the Alexandria database"}, "values": {"band_gap_eV": 5.27, "gap_type": "direct", "valence_top_at": "Γ", "conduction_bottom_at": "Γ", "least_direct_gap_eV": 5.27, "band_gap_with_spin_orbit_eV": 5.27}, "ground_state": {"method": "r²SCAN+rVV10", "program": "dft", "energy_above_hull_meV_per_atom": 63, "band_gap_eV": 4.44, "magnetic_order": "none"}, "notes_on_the_results": {"notes": ["Spin–orbit coupling doesn't change the gap in r²SCAN on this structure, and so is taken not to change HSE06's."], "on_the_method": {"known_error": "In our tests on ten ionic halides to which it gave 4 to 6 eV, HSE06 was 1.1 to 2.6 eV narrower than the measured band gap."}}, "run_times": {"this_property": ["HSE06 single point with band energies (14 atoms, 18 k-points, bands at 4 k-points): 17 s on 16 vCPUs (Intel Xeon).", "r²SCAN single point (14 atoms, 24 k-points): 18 s on 4 vCPUs (Intel Xeon).", "r²SCAN single point (14 atoms, 90 k-points): 9 s on 16 vCPUs (Intel Xeon).", "r²SCAN single point with band energies (14 atoms, 24 k-points, bands at 75 k-points): 7 s on 16 vCPUs (AMD EPYC).", "r²SCAN single point with band energies (14 atoms, 24 k-points, bands at 12 k-points): 9 s on 4 vCPUs (AMD EPYC).", "r²SCAN+SOC single point with band energies (14 atoms, 24 k-points, with a search for the band edges over many further k-points): 26 s on 16 vCPUs (Intel Xeon).", "Together these used 18 vCPU-minutes.", "Of these, the runs added for a study of the band edges with spin–orbit coupling (methods run: r²SCAN, r²SCAN+SOC) used 13 vCPU-minutes.", "A calculation may also rest on runs that weren't added for it."]}}